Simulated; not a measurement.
{"formula": "AlPSe", "space_group": "P2_1/m", "property": "band gap", "method": {"name": "HSE06, without phonons or spin–orbit coupling, but for the values that name the coupling", "program": "dft", "known_error": "In our tests on 150 semiconductors to which it gave 1 to 4 eV, HSE06 missed the measured gap by 0.3 eV on average, and was up to about 1 eV too narrow in ionic ones."}, "notes": ["HSE06's band edges were sought on its k-mesh, at points where the ground state's bands lie at or near their edges, and where its own levels pointed to a narrower gap. So a place that symmetry doesn't fix is usually taken from those bands, and is only rough.", "Coordinates of k are in the reciprocal axes of the conventional cell."], "structure": {"cell": {"a": 6.289, "b": 3.584, "c": 6.947, "beta": 106.85}, "sites": [["Al", "2e", 0.1043, 0.25, 0.3665], ["P", "2e", 0.125, 0.25, 0.0374], ["Se", "2e", 0.7285, 0.25, 0.409]], "relaxed_in": "r²SCAN+rVV10", "starting_structure": "a calculated one from the Alexandria database"}, "values": {"band_gap_eV": 1.59, "gap_type": "indirect", "valence_top_at": "near k = (0.29, 0, −0.1)", "conduction_bottom_at": "zone-boundary point k = (0.5, 0, 0)", "least_direct_gap_eV": 1.66, "least_direct_gap_at": "near k = (0.38, 0, −0.06)", "band_gap_with_spin_orbit_eV": 1.59}, "ground_state": {"method": "r²SCAN+rVV10", "program": "dft", "energy_above_hull_meV_per_atom": 139, "band_gap_eV": 1.01, "magnetic_order": "none"}, "notes_on_the_results": {"notes": ["At their nearest, the two edges' k-points lie 0.26 Å⁻¹ apart.", "Spin–orbit coupling doesn't change the gap in r²SCAN on this structure, and so is taken not to change HSE06's."]}, "run_times": {"this_property": ["HSE06 single point with band energies (6 atoms, 96 k-points, bands at 4 k-points): 9 s on 16 vCPUs (AMD EPYC).", "r²SCAN single point, 2 runs (6 atoms): 4 s (72 k-points) and 14 s (270 k-points) on 4 vCPUs.", "r²SCAN single point with band energies, 3 runs (6 atoms, 72 k-points): from 6 s (bands at 43 k-points) to 12 s (bands at 30 k-points) on 4 vCPUs, summing to 26 s.", "r²SCAN+SOC single point with band energies (6 atoms, 72 k-points, with a search for the band edges over many further k-points): 8 s on 16 vCPUs (AMD EPYC).", "Together these used 7.5 vCPU-minutes.", "Of these, the runs added for a study of the band edges with spin–orbit coupling (methods run: r²SCAN, r²SCAN+SOC) used 5.1 vCPU-minutes.", "A calculation may also rest on runs that weren't added for it."]}}